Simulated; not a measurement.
{"formula": "CaBeZr2N4", "space_group": "Cmcm", "property": "relaxed structure and formation energy", "method": {"name": "r²SCAN", "program": "dft", "known_error": "On compounds other than oxides and halides in our tests, it missed measured formation enthalpies by 0.06 eV per atom and volumes by 1.6% on average. Its competing phases and elements may have used any of our builds. Put on one zero, their energies agreed within 0.13 meV per atom in nine of ten, but about one magnetic run in fifty ended in another state."}, "notes": ["A learned potential took the relaxation's first steps, and DFT finished it. No distortion of lower symmetry was looked for, except any that an order of spins or orbitals brings, so the crystal may be unstable against one.", "The hull is built from a list of measured and predicted phases of these elements, in the same method. Most of those were relaxed by a learned potential and then loosely by DFT, which in a few left the potential's cell as it was.", "In our tests the cohesive energies of 22 transition metals missed by 0.4 eV per atom on average, and a compound carries its elements' errors in proportion.", "A label such as N1 counts that element's sites, in the structure's order.", "The formation energy is relative to fcc Ca, hcp Be, ω-Zr (lower in r²SCAN than its usual form) and N₂ molecules.", "Our list of phases has no other structure of this formula, so none was compared."], "structure": {"cell": {"a": 3.232, "b": 10.816, "c": 10.8}, "sites": [["Ca", "4c", 0, 0.099, 0.25], ["Be", "4c", 0, 0.826, 0.25], ["Zr", "8f", 0, 0.366, 0.0554], ["N", "4a", 0, 0, 0], ["N", "4c", 0, 0.4184, 0.25], ["N", "8f", 0, 0.2589, 0.6173]], "relaxed_in": "r²SCAN", "before_relaxation": {"source": "a calculated one from the Alexandria database", "space_group": "Cmcm", "cell": {"a": 3.25, "b": 10.886, "c": 10.877}, "sites": [["Ca", "4c", 0, 0.0992, 0.25], ["Be", "4c", 0, 0.8269, 0.25], ["Zr", "8f", 0, 0.3661, 0.0551], ["N", "4a", 0, 0, 0], ["N", "4c", 0, 0.4189, 0.25], ["N", "8f", 0, 0.2595, 0.6182]]}}, "values": {"formation_energy_eV_per_atom": -1.707, "energy_above_hull_meV_per_atom": 0, "cohesive_energy_eV_per_atom": 6.26, "band_gap_eV": 0.87, "gap_is_direct": false, "least_direct_gap_eV": 1.06, "density_g_per_cm3": 5.06, "volume_Å3_per_atom": 11.8, "magnetic_order": "none", "dimensions_of_bonding": 3, "is_polar": false, "nearest_neighbours_Å": {"Be–N": 1.7, "Zr–N": 2.18, "Ca–N": 2.54}, "neighbours": {"Ca": "8 N (2 at 2.54, 4 at 2.65 and 2 at 2.90 Å) [1 more N at 3.45 Å]", "Be": "4 N (2 at 1.70 and 2 at 1.90 Å) [BeN₄ tetrahedron, uneven bonds, angles 106 to 117°]", "Zr": "6 N at 2.18 to 2.25 Å, 2 Be at 2.69 Å and 5 Zr (1 at 3.14, 2 at 3.22 and 2 at 3.23 Å) [ZrN₆ octahedron, angles 82 to 97°]", "N1": "4 Zr at 2.25 Å and 2 Ca at 2.90 Å", "N2": "2 Be at 1.90 Å (117° apart), 2 Zr at 2.18 Å and 2 Ca at 2.54 Å", "N3": "1 Be at 1.70 Å, 3 Zr (1 at 2.20 and 2 at 2.21 Å) and 2 Ca at 2.65 Å"}, "shortest_distances_of_other_pairs_Å": {"Ca–Be": 2.94, "Ca–Ca": 3.23, "Be–Be": 3.23, "Ca–Zr": 3.57}, "lowest_mixture_of_other_formulas": [{"formula": "CaZr4N6", "space_group": "Cmcm", "share_of_atoms": 0.458, "formation_energy_eV_per_atom": -1.795, "structure_is_from": "Alexandria"}, {"formula": "CaZrN2", "space_group": "R-3m", "share_of_atoms": 0.333, "formation_energy_eV_per_atom": -1.767, "structure_is_from": "the Materials Project"}, {"formula": "Be3N2", "space_group": "Ia-3", "share_of_atoms": 0.208, "formation_energy_eV_per_atom": -1.219, "structure_is_from": "the Materials Project"}], "energy_above_that_mixture_meV_per_atom": -42}, "notes_on_the_results": {"notes": ["Through its 8 N, Ca shares faces with 2 Ca, edges with 3 Be and 10 Zr, and corners with 2 Ca, 2 Be and 4 Zr. Through its 4 N, Be shares edges with 3 Ca and 4 Zr, and corners with 2 Ca, 2 Be (Be–N–Be 117°) and 2 Zr. Through its 6 N, Zr shares edges with 5 Ca, 2 Be and 5 Zr, and corners with 2 Ca, 1 Be and 3 Zr (Zr–N–Zr 150 to 180°).", "The relaxed crystal is itself among the listed phases, one from Alexandria.", "No moments survive from a start with parallel spins.", "The band gap is indirect, from a point near k = (0.07, 0, 0) to the zone-boundary point k = (0, 1, 0). The least direct gap lies at a point near k = (0, 1, 0.17). Here k is in the reciprocal axes of the conventional cell.", "At its size, the gap in r²SCAN is typically 20 to 40% too narrow, by our tests, and can be under half the real one."]}, "run_times": {"relaxation_and_ground_state": ["The learned potential PET-MAD, first guess at the structure, which DFT may not use (16 atoms): 12 s on 4 vCPUs (AMD EPYC).", "r²SCAN single point, 2 runs (16 atoms): 26 s (80 k-points, spin-polarised) and 27 s (192 k-points) on 4 vCPUs (Intel Xeon).", "r²SCAN relaxation (16 atoms, 96 k-points, 6 steps): 16 s on 16 vCPUs (Intel Xeon).", "r²SCAN single point with band energies (16 atoms, 180 k-points, bands at 124 k-points): 14 s on 16 vCPUs (Intel Xeon).", "r²SCAN single point with band energies (16 atoms, 180 k-points, bands at 18 k-points): 25 s on 4 vCPUs (Intel Xeon).", "Together these used 14 vCPU-minutes."]}}